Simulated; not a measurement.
{"formula": "ZnBe3Se4", "space_group": "P-43m", "property": "point defect", "of": {"defect": "interstitial H"}, "method": {"name": "DD-RSH-CAM supercell at one k-point, with the atoms held where r²SCAN left them after a search in PBEsol, and corrected for its size", "program": "VASP 6.6.1, with our DFT code for the band gap and the permittivities, and pydefect 0.10.1 for the correction", "known_error": "Hydrogen's levels were 0.13 eV from measured ones on average in eight semiconductors, though in wide gaps it came out deep where a shallow state is also seen."}, "notes": ["Charges from +1 to −1 were calculated, in a supercell of 64 atoms whose images lie 10.6 Å apart. There, at one mean-value k-point, away from Γ, VASP relaxed ten defect structures with PBEsol, and then, with r²SCAN, the best at each charge that the defect held. A relaxation stops, often at its first step in the second functional, once it is predicted to gain under 4 meV more in the first or 8 meV in the second, and that gain is counted. One that runs out of steps may have up to 50 meV left. The size correction (after Kumagai and Oba) uses a static permittivity of 8.1.", "VASP then ran DD-RSH-CAM on four of the defect's structures and on the perfect cell, with the atoms held. Those are the states that were stable in r²SCAN or might become so, and the hybrid hasn't tested any other charge. The valence-band top is the perfect cell's highest level, moved by r²SCAN's step from its k-point to the true top, and the gap of 4.0 eV is DD-RSH-CAM's by our DFT code. DD-RSH-CAM's share of exact exchange falls from 100% at short range to 17% at long range, which is the inverse of the crystal's electronic permittivity, and is half way between at 0.4 Å.", "Only its likeliest places were calculated, so a lower one may have been missed. Only the nearest neighbours are listed, so longer bonds may be left out.", "The remaining notes are on the crystal's structure and ground state.", "The gap in r²SCAN is typically 20 to 30% too narrow, by our tests."], "caution": "Some of these results are doubtful; see the notes after them.", "values": {"host_band_gap_eV": 4.0, "stable_charges": [1, -1], "transition_levels": [{"charges": "+1/-1", "above_valence_band_eV": 1.88, "below_conduction_band_eV": 2.11}]}, "structure": {"cell": {"a": 5.293}, "sites": [["Zn", "1a", 0, 0, 0], ["Be", "3c", 0, 0.5, 0.5], ["Se", "4e", 0.2618, 0.2618, 0.2618]], "relaxed_in": "r²SCAN", "starting_structure": "a calculated one, made by putting other elements into a structure from the Materials Project or the Crystallography Open Database and relaxing it with the learned potential PET-OMat"}, "ground_state": {"method": "r²SCAN", "program": "our DFT code", "energy_above_hull_meV_per_atom": 25, "magnetic_order": "none"}, "notes_on_the_results": {"notes": ["As the Fermi level rises through the gap, the defect's charge goes from +1 to −1. (+1/−1) lies 1.88 eV above the valence-band top and 2.11 eV below the conduction-band bottom. It takes more than one electron at once (negative U), and there the charge 0 lies 0.57 eV higher.", "Counting from the valence-band top, the study from r²SCAN's energies, in HSE06's gap of 3.6 eV, has (+1/−1) at 1.52 eV. That puts (+1/−1) 2.04 eV below HSE06's conduction-band bottom.", "At a charge of +1, it has 1 Se at 1.51 Å. At a charge of −1, it has 2 Be at 1.44 Å, and 2 Be atoms have moved 0.8 Å towards it.", "At a charge of +1, DD-RSH-CAM leaves a force of 0.7 eV/Å, net of any in the perfect cell, on an atom, so that state might gain up to some tenths of an eV by relaxing."]}, "run_times": {"this_property": ["Our DFT code, r²SCAN DFPT permittivity and Born charges with their ground state (8 atoms, 54 k-points, further k-points of its own for the field's response): 15 s on 4 vCPUs (AMD EPYC).", "Our DFT code, RPA@r²SCAN dielectric matrix at one q-point with its ground state (8 atoms, 4 k-points, 1,331 empty bands, 150 eV screening cutoff): 11 s on 16 vCPUs (AMD EPYC).", "Our DFT code, DD-RSH-CAM single point (8 atoms, 32 k-points): 13 s on 16 vCPUs (AMD EPYC).", "Our DFT code, r²SCAN single point (8 atoms, 54 k-points): 6 s on 4 vCPUs (AMD EPYC).", "Our DFT code, HSE06 single point (8 atoms, 32 k-points): 10 s on 16 vCPUs (AMD EPYC).", "Our DFT code, r²SCAN single point with band energies (8 atoms, 128 k-points, bands at 4 k-points): 9 s on 4 vCPUs (AMD EPYC).", "Our DFT code, r²SCAN DFPT Γ-point phonons, permittivity and Born charges with their ground state (8 atoms, 54 k-points, further k-points of its own for the field's response): 44 s on 4 vCPUs (AMD EPYC).", "pydefect, finite-size charge corrections, 15 runs: 2 to 3 s each on 4 vCPUs, summing to 42 s.", "Its runs, timed or not, include those on the perfect crystal, and the semilocal search for the defect's structures."]}}